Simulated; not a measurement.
{"formula": "PtS2", "space_group": "R-3m", "property": "Seebeck coefficient against doping and temperature", "of": {"carriers": "electrons"}, "method": {"name": "Boltzmann equation at a constant relaxation time, on r²SCAN's bands with spin–orbit coupling and without rVV10", "program": "The DFT code and BoltzTraP2 26.3.1", "known_error": "In our only tests with gaps over 1 eV in r²SCAN, on three oxides and TiCoSb, whose gaps reach 2.2 eV, it fell short of all 14 measured coefficients, typically by a third."}, "notes": ["BoltzTraP2 interpolated the bands from 466 k-points that symmetry leaves distinct, and misses further points near the edges by about 1 meV.", "Each mass is that of one parabolic band with as many electrons and the same conductivity or Seebeck coefficient. Those are of the electrons alone, and count the undoped crystal's own among them.", "The values without an axis are for grains of all orientations side by side.", "While one sign of carrier conducts, the coefficient depends on how the relaxation time changes with energy, and not on its length. The second set of values has scattering in proportion to the density of states, which in doped crystals missed measurements by more, nearly always falling short, and sometimes had the wrong sign.", "Doping only moves the Fermi level in the static crystal's bands, which is crude at 10²¹ per cm³. Phonon drag and polarons are left out, and whether the crystal can be so doped or so heated isn't calculated.", "The remaining notes are on the crystal's structure and ground state.", "The gap in r²SCAN+rVV10 is typically 20 to 30% too narrow, by our tests."], "caution": "Some of these results are doubtful; see the notes after them.", "values": {"net_doping_per_cm3": [1e+18, 1e+19, 1e+20, 1e+21], "seebeck_coefficient_microvolt_per_K": {"300 K": [-591, -394, -208, -77], "600 K": [-699, -501, -307, -137], "900 K": [-670, -558, -363, -179]}, "seebeck_coefficient_with_scattering_by_density_of_states_microvolt_per_K": {"300 K": [-528, -332, -149, -41], "600 K": [-626, -428, -236, -80], "900 K": [-641, -486, -292, -118]}, "seebeck_coefficient_by_axis_microvolt_per_K": {"a": {"300 K": [-592, -394, -208, -78], "600 K": [-700, -502, -308, -138], "900 K": [-657, -560, -365, -181]}, "c": {"300 K": [-590, -393, -207, -76], "600 K": [-696, -498, -303, -133], "900 K": [-704, -553, -357, -172]}}, "conductivity_over_relaxation_time_1e18_per_ohm_m_s": {"300 K": [0.052, 0.52, 5.2, 51], "600 K": [0.051, 0.51, 5.0, 48], "900 K": [0.056, 0.48, 4.7, 45]}, "conductivity_over_relaxation_time_by_axis_1e18_per_ohm_m_s": {"a": {"300 K": [0.057, 0.57, 5.7, 55], "600 K": [0.055, 0.55, 5.5, 53], "900 K": [0.063, 0.52, 5.2, 50]}, "c": {"300 K": [0.044, 0.44, 4.3, 41], "600 K": [0.041, 0.41, 4.1, 39], "900 K": [0.044, 0.38, 3.8, 36]}}, "undoped_seebeck_coefficient_microvolt_per_K": {"600 K": -484, "900 K": -347}, "undoped_seebeck_coefficient_with_scattering_by_density_of_states_microvolt_per_K": {"600 K": -844, "900 K": -520}, "undoped_seebeck_coefficient_by_axis_microvolt_per_K": {"a": {"600 K": -405, "900 K": -284}, "c": {"600 K": -736, "900 K": -561}}, "undoped_conductivity_over_relaxation_time_1e18_per_ohm_m_s": {"600 K": 0.0003, "900 K": 0.026}, "undoped_conductivity_over_relaxation_time_by_axis_1e18_per_ohm_m_s": {"a": {"600 K": 0.00035, "900 K": 0.03}, "c": {"600 K": 0.00022, "900 K": 0.018}}, "undoped_carriers_of_each_sign_per_cm3": {"600 K": 4300000000000000.0, "900 K": 3.9e+17}, "fermi_level_above_the_conduction_band_bottom_eV": {"300 K": [-0.11, -0.05, 0.02, 0.15], "600 K": [-0.28, -0.16, -0.04, 0.13], "900 K": [-0.47, -0.3, -0.12, 0.1]}, "conductivity_mass_in_electron_masses": {"300 K": [0.54, 0.54, 0.54, 0.56], "600 K": [0.56, 0.56, 0.56, 0.58], "900 K": [0.59, 0.59, 0.6, 0.63]}, "seebeck_mass_in_electron_masses": {"300 K": [2.1, 2.1, 2.2, 2.7], "600 K": [2.5, 2.5, 2.5, 2.7], "900 K": [2.6, 2.6, 2.6, 2.7]}, "highest_power_factor_over_relaxation_time_1e10_W_per_m_K2_s": {"300 K": 31, "600 K": 90, "900 K": 140}, "doping_at_that_power_factor_per_cm3": {"300 K": 7e+20, "600 K": 1e+21, "900 K": 1e+21}, "seebeck_coefficient_at_that_power_factor_microvolt_per_K": {"300 K": -94, "600 K": -137, "900 K": -179}, "with_a_coefficient_of_at_least_100_microvolt_per_K": {"highest_power_factor_over_relaxation_time_1e10_W_per_m_K2_s": {"300 K": 31}, "doping_at_that_power_factor_per_cm3": {"300 K": 6e+20}, "seebeck_coefficient_at_that_power_factor_microvolt_per_K": {"300 K": -102}}, "gap_of_these_bands_eV": 1.2}, "structure": {"cell": {"a": 3.529, "c": 16.569}, "sites": [["Pt", "3a", 0, 0, 0], ["S", "6c", 0, 0, 0.2583]], "relaxed_in": "r²SCAN+rVV10", "starting_structure": "a calculated one from the Open Quantum Materials Database"}, "ground_state": {"method": "r²SCAN+rVV10", "program": "dft", "energy_above_hull_meV_per_atom": 9, "magnetic_order": "none"}, "notes_on_the_results": {"notes": ["The undoped crystal's own electrons and holes change the coefficient by 10 μV/K or more up to 10¹⁸ per cm³ at 900 K, and the second set's often at heavier doping and lower temperature too. Those values hang on the gap, and on giving electrons and holes the same relaxation time. r²SCAN usually makes a gap too narrow. HSE06 gives these bands a gap of 1.77 eV.", "The bands have a gap of 1.20 eV, against a gap of 1.18 eV without spin–orbit coupling.", "Within 0.3 eV of their bottom, the conduction bands have minima at a point near k = (0.24, 0.24, 0) (6 valleys) and at a point near k = (0.26, 0, 0.93) (6 valleys, 0.08 eV higher). Here k is in the reciprocal axes of the conventional cell. Valleys with a barrier of under 15 meV between them count as one.", "The undoped values hang on the gap, and the coefficient above all on the assumption that electrons and holes have the same relaxation time. At 600 K they hold only for a perfect crystal, since a real one's defects can outnumber so few carriers. At 600 K the coefficient can be tens of μV/K off, since the sums count no state over 18 kT from the Fermi level. At 300 K the gap is too wide for the sums to give them.", "The highest power factor is sought among the dopings of 10¹⁷ to 10²¹ per cm³ that give the coefficient the carriers' own sign, and leave the Fermi level within 0.5 eV of the gap. At 600 and 900 K it is still rising at one of those limits. At 300 K its coefficient is under 100 μV/K in size, so the carriers' own conduction of heat would leave a poor thermoelectric.", "The remaining notes are on the crystal's structure and ground state.", "The crystal lies 9 meV per atom above another structure of this formula, a measured one (COD 1541044) in space group P-3m1."]}, "run_times": {"this_property": ["r²SCAN single point, 2 runs (3 atoms): 4 s (196 k-points) and 9 s (784 k-points) on 4 vCPUs.", "r²SCAN single point with band energies, 2 runs (3 atoms, 196 k-points): 4 s (bands at 31 k-points) and 5 s (bands at 100 k-points) on 4 vCPUs (Intel Xeon).", "r²SCAN+SOC single point with band energies, 2 runs (3 atoms, 196 k-points): 10 s (bands at 88 k-points) and 12 s (bands at 148 k-points) on 4 vCPUs (Intel Xeon).", "r²SCAN+SOC single point with band energies (3 atoms, 196 k-points, bands at 266 k-points): 12 s on 16 vCPUs (Intel Xeon).", "BoltzTraP2, band interpolation and Boltzmann transport (3 atoms, 5 bands, 466 irreducible k-points): 9 s on 4 vCPUs (AMD EPYC).", "BoltzTraP2, band interpolation and search for valleys (3 atoms, 5 bands, 466 irreducible k-points): 6 s on 4 vCPUs (AMD EPYC).", "Together these used 7.1 vCPU-minutes."]}}